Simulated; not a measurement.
{"formula": "VNi4Pt", "space_group": "P2_1/m", "property": "relaxed structure and formation energy", "method": {"name": "r²SCAN", "program": "dft", "known_error": "On magnetic metals in our tests, it missed measured formation enthalpies by 0.08 eV per atom and volumes by 2% on average. Its competing phases and elements may have used any of our builds. Put on one zero, their energies agreed within 0.13 meV per atom in nine of ten, but about one magnetic run in fifty ended in another state."}, "notes": ["A learned potential took the relaxation's first steps, and DFT finished it. No distortion of lower symmetry was looked for, except any that an order of spins or orbitals brings, so the crystal may be unstable against one.", "The values with spin–orbit coupling rest on a further run, with no atom moved and the spins started along c. All the others leave it out.", "The hull is built from a list of measured and predicted phases of these elements, in the same method. Most of those were relaxed by a learned potential and then loosely by DFT, which in a few left the potential's cell as it was.", "In our tests the cohesive energies of 22 transition metals missed by 0.4 eV per atom on average, and a compound carries its elements' errors in proportion.", "The states at the Fermi level are averaged over about 0.1 eV.", "A label such as Ni1 counts that element's sites, in the structure's order.", "The formation energy is relative to bcc V, ferromagnetic fcc Ni and fcc Pt.", "Our list of phases has no other structure of this formula, so none was compared.", "r²SCAN can give a metal moments that are too large, or that the real one lacks, and can choose the wrong order."], "structure": {"cell": {"a": 5.735, "b": 3.545, "c": 7.254, "beta": 108.67}, "sites": [["V", "2e", 0.1752, 0.25, 0.2976], ["Ni", "2e", 0.4861, 0.25, 0.1265], ["Ni", "2e", 0.4994, 0.25, 0.6235], ["Ni", "2e", 0.8257, 0.25, 0.4651], ["Ni", "2e", 0.8333, 0.25, 0.9512], ["Pt", "2e", 0.1675, 0.25, 0.7906]], "relaxed_in": "r²SCAN", "before_relaxation": {"source": "a calculated one from the Alexandria database", "space_group": "P2_1/m", "cell": {"a": 5.783, "b": 3.601, "c": 7.285, "beta": 108.48}, "sites": [["V", "2e", 0.1757, 0.25, 0.2966], ["Ni", "2e", 0.4897, 0.25, 0.1275], ["Ni", "2e", 0.4987, 0.25, 0.6231], ["Ni", "2e", 0.8264, 0.25, 0.465], ["Ni", "2e", 0.8304, 0.25, 0.9511], ["Pt", "2e", 0.1663, 0.25, 0.7918]]}}, "values": {"formation_energy_eV_per_atom": -0.199, "energy_above_hull_meV_per_atom": 54, "cohesive_energy_eV_per_atom": 5.03, "band_gap_eV": 0.0, "states_at_fermi_level_per_eV_per_atom": 0.92, "unenhanced_sommerfeld_coefficient_mJ_per_K2_per_mol_of_atoms": 2.18, "density_g_per_cm3": 11.43, "volume_Å3_per_atom": 11.64, "magnetic_order": "ferromagnetic", "kind_of_order_is_decided_in_this_method": true, "net_moment_μB_per_formula_unit": 1.33, "formation_energy_with_spin_orbit_eV_per_atom": -0.2, "band_gap_with_spin_orbit_eV": 0.0, "states_at_fermi_level_with_spin_orbit_per_eV_per_atom": 0.95, "dimensions_of_bonding": 3, "is_polar": false, "nearest_neighbours_Å": {"V–Ni": 2.47, "Ni–Ni": 2.48, "Ni–Pt": 2.53}, "neighbours": {"V": "10 Ni at 2.47 to 2.66 Å and 2 Pt at 2.57 Å [cuboctahedron]", "Ni1": "1 V at 2.48 Å, 8 Ni at 2.48 to 2.68 Å and 3 Pt (1 at 2.53 and 2 at 2.59 Å) [cuboctahedron]", "Ni2": "8 Ni at 2.49 to 2.53 Å, 3 V at 2.50 Å and 1 Pt at 2.56 Å [cuboctahedron]", "Ni3": "3 V (2 at 2.47 and 1 at 2.66 Å), 6 Ni (1 at 2.49, 2 at 2.50 and 3 at 2.60 Å) and 3 Pt (1 at 2.54 and 2 at 2.57 Å) [cuboctahedron]", "Ni4": "6 Ni at 2.48 to 2.68 Å, 3 V (2 at 2.52 and 1 at 2.65 Å) and 3 Pt (1 at 2.54 and 2 at 2.58 Å) [cuboctahedron]", "Pt": "10 Ni at 2.53 to 2.59 Å and 2 V at 2.57 Å [cuboctahedron]"}, "shortest_distances_of_other_pairs_Å": {"V–V": 3.54, "Pt–Pt": 3.54}, "lowest_mixture_of_other_formulas": [{"formula": "VNi2Pt", "space_group": "I-4m2", "share_of_atoms": 0.667, "formation_energy_eV_per_atom": -0.38, "structure_is_from": "Alexandria"}, {"formula": "Ni", "share_of_atoms": 0.333}], "energy_above_that_mixture_meV_per_atom": 54}, "run_times": {"relaxation_and_ground_state": ["The learned potential PET-OMat, first guess at the structure, which DFT may not use (12 atoms): 8 s on 4 vCPUs (Intel Xeon).", "r²SCAN single point, 2 runs (12 atoms): 17 s (320 k-points, light settings) and 22 s (72 k-points, spin-polarised) on 4 vCPUs (AMD EPYC).", "r²SCAN single point, 30 runs (spin-polarised): from 11 s (12 atoms, 320 k-points, light settings) to 68 s (24 atoms, 160 k-points, light settings) on 16 vCPUs (AMD EPYC), summing to 17 min.", "r²SCAN relaxation (12 atoms, 270 k-points, spin-polarised, 6 steps): 26 s on 16 vCPUs (AMD EPYC).", "r²SCAN single point, 16 runs (spin-polarised, light settings): from 2.6 min (24 atoms, 168 k-points) to 7.8 min (24 atoms, 189 k-points) on 16 vCPUs (AMD EPYC), summing to 70 min.", "r²SCAN single point with band energies, 2 runs (12 atoms, 672 k-points, spin-polarised): 43 s (bands at 210 k-points) and 55 s (bands at 211 k-points) on 16 vCPUs (AMD EPYC).", "r²SCAN single point with density of states (12 atoms, 150 k-points, 1,200-point k-mesh for the density of states, spin-polarised): 28 s on 16 vCPUs (AMD EPYC).", "r²SCAN+SOC single point with density of states (12 atoms, 150 k-points, 1,200-point k-mesh for the density of states): 1.8 min on 16 vCPUs (AMD EPYC).", "Together these used 24 vCPU-hours."]}}